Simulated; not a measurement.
{"subject": "Segregation of Cl in place of Si to the coincidence interface of tetragonal WSi2(110) with Ta-terminated WC-type TaN(0001)", "series": ["Guests in place of Si at the coincidence interface of tetragonal WSi2(110) with Ta-terminated WC-type TaN(0001), in which the guest changes", "Cl in place of Si at the interfaces of WSi2 (C11b), in which the other material or the faces that meet changes"], "method": "Plane-wave PAW r²SCAN, at a cutoff of 510 eV, with no spin–orbit coupling, zero-point energy or entropy. The periodic cell has 135 sites and one guest for every 0.71 nm² of the interface, 9.0 Å from its images. Its size is fixed, and its second interface, whose atoms are held, is 13.7 Å away across the WSi2. The learned potential PET-MAD proposed forms at the interface from 80 starts. r²SCAN relaxed 7 of those forms, mostly the likeliest to be lowest. The perfect crystal, in a cell of 81 sites, was searched likewise. Throughout, the perfect crystal included, the guest replaces one Si atom. It may prefer another sort of site, which isn't compared here. A guest beside a vacancy wasn't tried, and a large one may lie lower there. Nor was it tried on the sites of the TaN or inside that, where it may lie lower. Relaxations ran to 0.015 eV/Å, looser than the program's default, on 6 k-points with a Gaussian smearing of 0.25 eV. Each energy is a single point on 34 k-points, at a smearing of 0.15 eV, with a search for lower electronic states, extrapolated to no smearing. In those the program solves a few k-points and interpolates to the rest, which isn't its default, and the search's trials take a coarser mesh. The other cells' meshes are about as dense. The other methods are such single points on r²SCAN's lowest structures, scaled to their own volume of WSi2: PBEsol (480 eV, lengths × 0.9988) and RPBE (480 eV, lengths × 1.011). Neighbours are an element's atoms up to 1.25 times as far as its nearest. A segregation energy is a form's energy less that of the guest's lowest form in the perfect crystal, so a negative one means that the interface binds it. The perfect crystal's lowest form was also relaxed in r²SCAN in a cell of 432 sites. That changes its lowest energy by +0.04 eV in r²SCAN, +0.04 eV in PBEsol and +0.04 eV in RPBE, and the segregation energies count from there. Whether the guest would dissolve or precipitate isn't tested.", "known_errors": "In our tests on 6 cases at interfaces, twice the area moved the lowest segregation energy by 0.04 eV on average (8% of the mean size, and at most 0.11 eV), and the change in the work of separation by 0.07 eV on average (8% of the mean size, and at most 0.18 eV). Harder searches on other potentials found a form over 0.05 eV lower, in the bulk or at the interface, in none of 20 random cases, and on the faces in 4 of 20. None of those tests had a compound wire or SiO2. In MoSi2 and WSi2 a defect's energy can converge slowly with the cell's size. So a weak binding's sign may differ at a lower coverage. ", "lab_check": "Too few measurements could be compared to pass or fail our segregation energies at interfaces. Against the only one, a loosely measured enthalpy at Al's interface with Al₂O₃, r²SCAN bound the guest too weakly, by 57% of the measured size.", "clean_interface": {"method": "r²SCAN", "surface_cells_of_wire_and_partner": [4, 9], "angle_between_their_shortest_lattice_vectors_deg": 0.2, "wire_strain_percent": 0, "partner_principal_strains_percent": [3.1, 2.3], "wire_thickness_A": 13.7, "partner_thickness_A": 11.0, "wire_atoms_in_a_full_layer": 12, "wire_atoms_added_at_the_interface": 0, "wires_outer_layers": [{"atoms": 12, "spacing_from_the_partners_first_layer_A": 2.37}], "pairs_across_the_interface": {"Si-N": {"shortest_A": 3.71}, "Si-Ta": {"shortest_A": 2.53, "within_3.37_A": {"pairs_per_nm2": 26.8, "mean_A": 2.85}}, "W-N": {"shortest_A": 3.86}, "W-Ta": {"shortest_A": 2.58, "within_3.98_A": {"pairs_per_nm2": 24.0, "mean_A": 3.27}}}, "work_of_separation_J_m2": 4.76, "work_of_parting_one_layer_within_the_wire_J_m2": 4.04, "found_by": "learned potentials' searches over translations and the number of the wire's formula units, with the lowest forms relaxed in r²SCAN. The orientation and termination were chosen, and the interface was kept sharp."}, "in_the_perfect_crystal": [{"form": "in place of Si", "r²SCAN": {"site_without_the_guest": {"neighbours": "9 Si at a mean 2.88 Å and 5 W at a mean 2.61 Å", "Voronoi_volume_A3": 13.4}, "guest_to_neighbours_A": {"W": [2.4, 2.78, 2.79, 2.79, 2.8], "Si": [2.63, 2.63, 2.63, 2.63, 2.82, 3.2, 3.2, 3.21, 3.21]}, "guest_Voronoi_volume_A3": 14.4, "largest_move_of_the_host_A": 0.12, "guest_Bader_charge_e": -0.72}}], "at_the_interface": [{"form": "in place of Si, 0.2 Å from the plane", "such_places_per_nm2": 1.41, "r²SCAN": {"site_without_the_guest": {"neighbours": "4 Si at a mean 2.63 Å, 4 W at a mean 2.70 Å and 3 Ta at a mean 2.85 Å", "Voronoi_volume_A3": 14.4}, "guest_off_that_site_A": 0.86, "guest_to_neighbours_A": {"Ta": [2.33, 2.35, 2.39], "W": [2.43], "Si": [2.63, 2.63, 3.24], "N": [2.94]}, "guest_Voronoi_volume_A3": 14.9, "largest_move_of_the_host_A": 0.2, "guest_Bader_charge_e": -0.88, "segregation_energy_eV": -1.71}}, {"form": "in place of Si, 1.4 Å from the plane", "such_places_per_nm2": 1.41, "r²SCAN": {"site_without_the_guest": {"neighbours": "4 W at a mean 2.58 Å, 6 Si at a mean 2.72 Å and 1 Ta at a mean 2.53 Å", "Voronoi_volume_A3": 13.3}, "guest_off_that_site_A": 0.36, "guest_to_neighbours_A": {"Ta": [2.36], "W": [2.49, 2.6, 2.89, 2.92], "Si": [2.62, 2.62, 2.72, 2.84, 3.17]}, "guest_Voronoi_volume_A3": 14.8, "largest_move_of_the_host_A": 0.25, "guest_Bader_charge_e": -0.82, "segregation_energy_eV": -1.57}}, {"form": "in place of Si, 1.4 Å from the plane", "such_places_per_nm2": 1.41, "r²SCAN": {"site_without_the_guest": {"neighbours": "4 W at a mean 2.58 Å, 6 Si at a mean 2.74 Å and 1 Ta at a mean 2.53 Å", "Voronoi_volume_A3": 13.4}, "guest_off_that_site_A": 0.37, "guest_to_neighbours_A": {"Ta": [2.37], "W": [2.44, 2.56, 2.89, 2.96], "Si": [2.66, 2.72, 2.75, 2.77, 3.18]}, "guest_Voronoi_volume_A3": 14.9, "largest_move_of_the_host_A": 0.19, "guest_Bader_charge_e": -0.8, "segregation_energy_eV": -1.55}}, {"form": "in place of Si, 0.2 Å from the plane", "such_places_per_nm2": 1.41, "r²SCAN": {"site_without_the_guest": {"neighbours": "4 W at a mean 2.62 Å, 4 Si at a mean 2.64 Å and 2 Ta at a mean 2.77 Å", "Voronoi_volume_A3": 14.3}, "guest_off_that_site_A": 1.23, "guest_to_neighbours_A": {"Ta": [2.31, 2.36, 2.43], "W": [2.39], "Si": [2.59, 2.65], "N": [2.94]}, "guest_Voronoi_volume_A3": 15.0, "largest_move_of_the_host_A": 0.4, "guest_Bader_charge_e": -0.88, "segregation_energy_eV": -1.49}}, {"form": "in place of Si, 0.3 Å from the plane", "such_places_per_nm2": 1.41, "r²SCAN": {"site_without_the_guest": {"neighbours": "4 W at a mean 2.61 Å, 4 Si at a mean 2.69 Å and 3 Ta at a mean 2.91 Å", "Voronoi_volume_A3": 14.4}, "guest_off_that_site_A": 1.17, "guest_to_neighbours_A": {"Ta": [2.33, 2.39, 2.48], "W": [2.4], "Si": [2.63, 2.72, 3.21], "N": [3.01]}, "guest_Voronoi_volume_A3": 15.3, "largest_move_of_the_host_A": 0.4, "guest_Bader_charge_e": -0.86, "segregation_energy_eV": -1.02}}, {"form": "in place of Si, 0.3 Å from the plane (the roomiest site)", "such_places_per_nm2": 1.41, "r²SCAN": {"site_without_the_guest": {"neighbours": "4 Si at a mean 2.64 Å, 4 W at a mean 2.67 Å and 2 Ta at a mean 2.77 Å", "Voronoi_volume_A3": 14.6}, "guest_off_that_site_A": 0.96, "guest_to_neighbours_A": {"Ta": [2.37, 2.43, 2.44], "W": [2.45, 3.03], "Si": [2.62, 2.74, 3.22, 3.25]}, "guest_Voronoi_volume_A3": 15.5, "largest_move_of_the_host_A": 0.36, "guest_Bader_charge_e": -0.94, "segregation_energy_eV": -0.91}}, {"form": "in place of Si, 3.5 Å from the plane (the tightest site)", "such_places_per_nm2": 1.41, "r²SCAN": {"site_without_the_guest": {"neighbours": "5 Si at a mean 2.58 Å and 5 W at a mean 2.60 Å", "Voronoi_volume_A3": 13.1}, "guest_to_neighbours_A": {"Si": [2.51, 2.63, 2.71, 2.72, 2.76], "W": [2.51, 2.52, 2.61, 2.73, 2.79]}, "guest_Voronoi_volume_A3": 13.9, "largest_move_of_the_host_A": 0.14, "guest_Bader_charge_e": -0.73, "segregation_energy_eV": -0.01}}], "lowest_form": {"segregation_energy_eV": {"r²SCAN": -1.71, "PBEsol": -1.46, "RPBE": -1.42}, "agreement": "The methods agree on the sign. In r²SCAN, PBEsol and RPBE the interface binds the guest. They span 0.29 eV, or 17% of the largest."}, "cohesion": {"method": "The cell is parted between its two materials by 13 Å of vacuum, with a dipole correction, and relaxed. The change in the work of separation is the guest's energy on the faces less that in its lowest form at the interface (Rice and Wang's measure), so a positive one strengthens it and a negative one embrittles it. This is ideal brittle parting, with no plasticity, and it matters only as far as the guest gathers there. r²SCAN relaxed 2 of the potential's forms on the faces. The two materials stay joined at the cell's second interface.", "lab_check": "This sort missed its lab check, of the sign of a guest's effect on adhesion. With the guest in the lowest form that counted on either face, r²SCAN (in some cases r²SCAN+rVV10) had the right sign in 12 of 13 cases where it lowers a measured adhesion, and in 6 of 11 where it raises one (3 of 11 before we found values on oxides' faces unsound, and stopped counting them). With the guest kept on the wire's face those were 9 of 13 and 9 of 11. Most of the measurements are loose, and a bare face can be far more reactive than a real one.", "doubts": ["Some of these results are doubtful; see the notes after them."], "with_the_guest_on_the_face_of_the_wire": {"form": "2.4 Å beyond the outermost plane of the face of WSi2, with one Si site left empty 3.4 Å away", "r²SCAN": {"site_without_the_guest": {"neighbours": "4 Si at a mean 2.62 Å and 4 W at a mean 2.62 Å"}, "guest_off_that_site_A": 3.36, "guest_to_neighbours_A": {"W": [2.32]}, "largest_move_of_the_host_A": 0.21, "guest_Bader_charge_e": -0.57, "change_in_work_function_eV": 0.56, "segregation_energy_eV": -5.6}, "change_in_work_of_separation_eV_per_guest": {"r²SCAN": -3.89, "PBEsol": -3.22, "RPBE": -3.91}, "at_this_coverage": {"r²SCAN": {"J_m2": -0.88, "percent_of_the_clean_work": -18.5}}, "agreement": "The methods agree on the sign. In r²SCAN, PBEsol and RPBE it lowers the work of this parting, which isn't the easiest. They span 0.69 eV, or 18% of the largest."}, "with_the_guest_on_the_face_of_the_other_material": {"form": "1.8 Å beyond the outermost plane of the face of TaN, with one Si site left empty on the other face", "r²SCAN": {"site_without_the_guest": {"neighbours": "4 Si at a mean 2.62 Å and 4 W at a mean 2.62 Å"}, "guest_to_neighbours_A": {"Ta": [2.53, 2.53, 2.54], "N": [3.19]}, "largest_move_of_the_host_A": 0.08, "guest_Bader_charge_e": -0.71, "change_in_work_function_eV": -0.24, "segregation_energy_eV": -6.88}, "change_in_work_of_separation_eV_per_guest": {"r²SCAN": -5.17, "PBEsol": -4.52, "RPBE": -4.92}, "at_this_coverage": {"r²SCAN": {"J_m2": -1.17, "percent_of_the_clean_work": -24.5}}, "agreement": "The methods agree on the sign. In r²SCAN, PBEsol and RPBE it lowers the work of separation of the interface. They span 0.65 eV, or 13% of the largest."}, "notes_on_the_results": {"doubts": ["In r²SCAN, on the faces, the cell without the guest is magnetic, which may be an artefact.", "The clean WSi2 parts more easily within itself, so this isn't where the joint would break, and its own atoms may also gain by staying on the other face."]}}, "structure": {"about": "The lowest form at the interface, relaxed in r²SCAN, in Å, from the guest outwards. The interface is normal to z.", "cell": [[9.029, 0.0, 0.0], [4.46, 7.851, 0.0], [-0.123, 0.212, 24.719]], "atoms": "Cl 0.00 0.00 0.00; Ta 1.63 -0.80 1.47; Ta -1.63 -0.81 1.48; Ta -0.02 1.78 1.59; W 0.01 2.21 -1.01; Si -2.36 0.69 -0.94; Si 2.36 0.64 -0.97; N -0.02 0.05 2.94; W -2.28 -1.89 -1.01; W 2.36 -1.92 -1.03; Si 0.05 -3.00 -1.21; W 1.20 0.14 -3.31; Si -1.06 -1.17 -3.15; Ta 0.01 -3.39 1.29; Si -1.08 1.40 -3.17; Ta 2.95 1.86 1.38; Ta -3.04 1.88 1.40; N -1.52 -2.54 2.83; N 1.53 -2.53 2.82; N 3.02 0.10 2.87; N -3.04 0.09 2.88; Si -2.33 3.40 -0.91; Si 2.35 3.40 -0.91; N 1.47 2.70 2.90; N -1.53 2.71 2.90; Si 1.19 -2.46 -3.29; Si 1.15 2.74 -3.23; Ta 1.50 -0.80 4.29; Ta -1.51 -0.80 4.30; W -3.35 0.13 -3.29; Ta -0.02 1.81 4.33; Si -4.52 -0.59 -1.23; Ta -4.50 -0.76 1.32; Ta -3.08 -3.44 1.38; Si 3.41 -1.21 -3.32; Si 3.41 1.43 -3.27; W 4.51 2.05 -1.01; W -1.07 -3.82 -3.27; Si -3.33 -2.50 -3.26; Ta 0.01 -3.42 4.23; Ta 2.99 1.83 4.28; Si -4.49 -3.09 -0.90; Si 0.04 -0.52 -5.50; Ta -3.04 1.83 4.28; N -0.02 0.06 5.73; N -4.50 -2.53 2.85; W 0.02 2.09 -5.53; N 4.48 2.68 2.83; Si -2.22 0.78 -5.53; Si 2.28 0.78 -5.51; W -2.21 -1.83 -5.52; Ta -2.99 -3.41 4.28; Ta -4.52 -0.79 4.27; W 2.31 -1.84 -5.55; Si 0.05 -3.15 -5.53; N 1.50 -2.55 5.69; N -1.50 -2.55 5.71; N 3.01 0.08 5.71; N -3.02 0.07 5.72; N -1.54 2.69 5.72; N 1.49 2.69 5.73; Si -2.23 3.40 -5.52; Si 2.28 3.40 -5.54; Ta -5.92 -3.43 1.40; Si 5.66 2.73 -3.25; Si -4.46 -0.52 -5.55; Ta 1.50 -0.80 7.13; Ta -1.51 -0.81 7.17; Ta -0.02 1.81 7.17; W 4.54 2.09 -5.54; W -5.58 -3.81 -3.26; N -4.50 -2.54 5.70; N 4.48 2.69 5.70; Si -4.47 -3.16 -5.52; W 1.17 0.13 -7.79; Ta 0.00 -3.42 7.11; Si -1.10 -1.18 -7.78; Ta -3.03 1.81 7.14; Ta 2.99 1.81 7.16; Si -1.09 1.46 -7.80; Ta -6.01 -3.41 4.27; Si 1.19 -2.48 -7.81; Si 1.13 2.75 -7.80; Ta -3.00 -3.42 7.15; Ta -4.52 -0.81 7.14; W -3.35 0.14 -7.80; N 0.00 0.06 8.59; Si 3.42 -1.18 -7.81; Si 3.42 1.46 -7.79; W -1.06 -3.78 -7.81; Si -3.33 -2.48 -7.77; N 1.46 -2.53 8.48; N 3.03 0.06 8.56; N -1.50 -2.57 8.58; N -1.53 2.69 8.55; N 1.49 2.68 8.57; N -3.03 0.06 8.60; Ta -6.01 -3.42 7.11; N -4.52 -2.58 8.55; Si 5.66 2.76 -7.79; N 4.49 2.66 8.55; Si 0.06 -0.50 -10.01; Ta 1.53 -0.79 9.96; Ta 0.01 1.88 10.02; Ta -1.50 -0.85 10.10; W 0.03 2.10 -10.06; Si 2.26 0.79 -10.01; W -5.58 -3.79 -7.81; Si -2.23 0.81 -10.07; W -2.22 -1.81 -10.05; W 2.31 -1.82 -10.08; Ta 0.00 -3.46 9.94; Si 0.07 -3.12 -10.09; Ta -2.98 1.77 10.00; Ta 3.04 1.81 10.09; Si 2.27 3.43 -10.07; Si -2.23 3.42 -10.11; Ta -4.50 -0.87 10.01; Si -4.48 -0.51 -10.07; Ta -3.04 -3.51 10.05; W 4.55 2.13 -10.06; Si -4.45 -3.13 -10.08; Ta -6.13 -3.36 9.90; Si -1.04 -1.16 -12.12; W 1.13 0.15 -12.29; Si 1.11 -2.28 12.16; Si -1.25 1.63 12.33; Si 3.38 1.44 -12.11; Si 1.08 2.91 12.31; Si 3.22 -0.91 12.29; W -3.40 0.18 -12.31; W -1.08 -3.73 -12.32; Si -3.42 -2.16 12.31; Si 5.50 3.05 12.26; W -5.46 -3.82 -12.30"}, "run_times": ["relaxations with the learned potential PET-MAD, which propose the guest's sites, 3 runs (81 to 135 atoms): 55 to 391 s each on 16 vCPUs (AMD EPYC, Intel Xeon).", "r²SCAN relaxation, 13 runs (81 to 135 atoms): 36 to 1,169 s each on 8 vCPUs (AMD EPYC, Intel Xeon).", "r²SCAN single point, with a search for lower electronic states, in the DFT code, 4 runs (81 atoms): 214 to 464 s each on 8 vCPUs (AMD EPYC).", "PBEsol stresses of the perfect crystal, for its lattice, in the DFT code (3 atoms): 22 s on 16 vCPUs (AMD EPYC).", "PBEsol single point, with a search for lower electronic states, in the DFT code, 4 runs (81 atoms): 112 to 373 s each on 8 vCPUs (AMD EPYC, Intel Xeon).", "RPBE stresses of the perfect crystal, for its lattice, in the DFT code (3 atoms): 25 s on 16 vCPUs (AMD EPYC).", "RPBE single point, with a search for lower electronic states, in the DFT code, 4 runs (81 atoms): 104 to 252 s each on 8 vCPUs (AMD EPYC, Intel Xeon).", "r²SCAN single point, with a search for lower electronic states, in the DFT code, 8 runs (135 atoms): 545 to 1,853 s each on 16 vCPUs (AMD EPYC, Intel Xeon).", "PBEsol single point, with a search for lower electronic states, in the DFT code (135 atoms): 469 s on 16 vCPUs (AMD EPYC).", "PBEsol single point, with a search for lower electronic states, in the DFT code, 2 runs (135 atoms): 25 to 65 s each on one H200.", "RPBE single point, with a search for lower electronic states, in the DFT code (135 atoms): 1,246 s on 16 vCPUs (Intel Xeon).", "RPBE single point, with a search for lower electronic states, in the DFT code, 2 runs (135 atoms): 36 to 62 s each on one H200.", "r²SCAN relaxation, in which at least one calculation stopped for want of memory, 3 runs: 1,069 to 2,173 s each on 8 vCPUs (AMD EPYC, Intel Xeon).", "r²SCAN relaxation (135 atoms): 15 s on one H200.", "r²SCAN relaxation (135 atoms): 373 s on 16 vCPUs (Intel Xeon).", "r²SCAN relaxation, 2 runs (135 to 432 atoms): 26 to 35 s each on one H100.", "r²SCAN single point, with a search for lower electronic states, in the DFT code (135 atoms): 140 s on one H200.", "r²SCAN single point, with a search for lower electronic states, in the DFT code, 4 runs (135 to 432 atoms): 44 to 173 s each on one H100.", "PBEsol single point, with a search for lower electronic states, in the DFT code, 4 runs (135 to 432 atoms): 23 to 68 s each on one H100.", "RPBE single point, with a search for lower electronic states, in the DFT code, 4 runs (135 to 432 atoms): 29 to 80 s each on one H100."]}